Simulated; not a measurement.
{"formula": "Sr2NpMoO6", "space_group": "P2_1/c", "property": "a calculation that gave no result", "of": {"calculation": "an absorption spectrum", "settings": {"gap": "HSE06", "wavelength": 589, "thickness": 500}}, "method": {"name": "an absorption spectrum, for the crystal as relaxed in r²SCAN+U (U = 2.7 eV on Mo)", "program": "dft"}, "notes": ["The remaining notes are on the crystal's structure and ground state.", "A partly filled 5f shell has several states in r²SCAN, and a calculation can end in one that is up to 0.1 eV per atom above the lowest, with another gap and another ranking of the magnetic orders.", "The ground state's moments on neptunium are the spins alone, without the orbital moments that spin–orbit coupling brings. The real moments on neptunium, and their order, may be quite different, or they may vanish.", "r²SCAN puts the filled 5f levels of neptunium too high and the empty ones too low, so the real gap may be much wider than r²SCAN's, as it was by 1.5 to 2 eV in our tests of three dioxides.", "With spin–orbit coupling a gap in r²SCAN+U is usually too narrow, so it needn't be nearer the real one than the gap without.", "r²SCAN+U can choose the wrong magnetic order, or give one to a crystal that really has none."], "structure": {"cell": {"a": 5.825, "b": 5.921, "c": 10.103, "beta": 125.02}, "sites": [["Sr", "4e", 0.2597, 0.0395, 0.7504], ["Np", "2a", 0, 0, 0], ["Mo", "2d", 0.5, 0, 0.5], ["O", "4e", 0.1675, 0.0266, 0.2515], ["O", "4e", 0.2535, 0.7077, 0.0443], ["O", "4e", 0.3375, 0.211, 0.0442]], "relaxed_in": "r²SCAN+U (U = 2.7 eV on Mo)", "starting_structure": "a calculated one from the Alexandria database"}, "ground_state": {"method": "r²SCAN+U", "program": "dft", "energy_above_hull_meV_per_atom": 0, "magnetic_order": "ferromagnetic"}, "notes_on_the_results": {"notes": ["The electrons settled in another state when the spectrum was calculated."]}, "run_times": {"this_calculation": ["HSE06 single point with band energies, 2 runs (20 atoms, 24 k-points, bands at 7 k-points, spin-polarised): 8.7 to 8.9 min each on 16 vCPUs (Intel Xeon).", "PBEsol+U single point, 2 runs (20 atoms, 8 k-points, spin-polarised): 28 s to 2.6 min each on 4 vCPUs (Intel Xeon).", "PBEsol+U search for the lowest filling of the orbitals (20 atoms, 8 k-points, spin-polarised, light settings): 5.6 min on 4 vCPUs (Intel Xeon).", "r²SCAN+U single point with independent-particle optics (20 atoms, 160 k-points, 1 k-point for the optics, 81 empty bands, spin-polarised): 1.7 min on 16 vCPUs (AMD EPYC).", "Together these used 5.7 vCPU-hours."]}}